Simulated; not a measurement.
{"formula": "MnFe6Ga6", "space_group": "Immm", "property": "relaxed structure and formation energy", "method": {"name": "r²SCAN", "program": "dft", "known_error": "On magnetic metals in our tests, it missed measured formation enthalpies by 0.08 eV per atom and volumes by 2% on average. Its competing phases and elements may have used one too. Put on one zero, their energies agreed within 0.13 meV per atom in nine of ten, but about one magnetic run in fifty ended in another state."}, "notes": ["A learned potential took the relaxation's first steps, and DFT finished it. No distortion of lower symmetry was looked for, except any that an order of spins or orbitals brings, so the crystal may be unstable against one.", "The hull is built from a list of measured and predicted phases of these elements, in the same method. Most of those were relaxed by a learned potential and then loosely by DFT, which in a few left the potential's cell as it was.", "In our tests the cohesive energies of 22 transition metals missed by 0.4 eV per atom on average, and a compound carries its elements' errors in proportion.", "The states at the Fermi level are averaged over about 0.1 eV.", "A label such as Fe1 counts that element's sites, in the structure's order.", "The formation energy is relative to antiferromagnetic δ-Mn (lower in r²SCAN than its usual form), ferromagnetic bcc Fe and α-Ga.", "Our list of phases has no other structure of this formula, so none was compared.", "r²SCAN puts the magnetic metals Cr, Fe and Co too low in energy beside many of their compounds, so one that has been made can seem unstable, most of all where that element is among its competing phases. In our tests, the formation energies of CoSb, Co₂P, Zr₂Co, HfCo₂, FeGe, FeSi and Cr₃Si lay about 0.1 to 0.2 eV per atom above measured ones, but those of Pt's alloys with Cr or Fe (CrPt₃, FePt, FePt₃ and Fe₃Pt) lay about as far below.", "r²SCAN can give a metal moments that are too large, or that the real one lacks, and can choose the wrong order."], "values": {"formation_energy_eV_per_atom": -0.147, "energy_above_hull_meV_per_atom": 0, "cohesive_energy_eV_per_atom": 3.86, "band_gap_eV": 0.0, "states_at_fermi_level_per_eV_per_atom": 0.33, "unenhanced_sommerfeld_coefficient_mJ_per_K2_per_mol_of_atoms": 0.77, "density_g_per_cm3": 7.53, "volume_Å3_per_atom": 13.71, "magnetic_order": "ferromagnetic", "kind_of_order_is_decided_in_this_method": true, "net_moment_μB_per_formula_unit": 17.01, "dimensions_of_bonding": 3, "is_polar": false, "nearest_neighbours_Å": {"Fe–Fe": 2.47, "Fe–Ga": 2.52, "Mn–Ga": 2.6}, "neighbours": {"Mn": "8 Ga (2 at 2.60, 4 at 2.87 and 2 at 2.88 Å)", "Fe1": "4 Fe at 2.47 Å and 6 Ga (4 at 2.53 and 2 at 2.55 Å)", "Fe2": "4 Fe (2 at 2.47 and 2 at 2.48 Å) and 6 Ga (2 at 2.52, 2 at 2.54 and 2 at 2.55 Å)", "Ga1": "6 Fe (4 at 2.52 and 2 at 2.53 Å), 1 Mn at 2.60 Å and 7 Ga (1 at 3.22, 2 at 3.25 and 4 at 3.27 Å)", "Ga2": "6 Fe at 2.55 Å, 7 Ga (1 at 2.80, 2 at 2.86 and 4 at 3.27 Å) and 1 Mn at 2.88 Å", "Ga3": "6 Fe (2 at 2.53 and 4 at 2.54 Å), 5 Ga (2 at 2.86, 1 at 2.91 and 2 at 3.25 Å) and 2 Mn at 2.87 Å"}, "shortest_distances_of_other_pairs_Å": {"Mn–Fe": 3.23}, "lowest_mixture_of_other_formulas": [{"formula": "Fe3Ga", "space_group": "Pm-3m", "share_of_atoms": 0.5, "formation_energy_eV_per_atom": -0.126, "structure_is_from": "the Materials Project"}, {"formula": "FeGa3", "space_group": "P4_2/mnm", "share_of_atoms": 0.346, "formation_energy_eV_per_atom": -0.103, "structure_is_from": "the Materials Project"}, {"formula": "MnGa", "space_group": "P4/mmm", "share_of_atoms": 0.154, "formation_energy_eV_per_atom": -0.236, "structure_is_from": "the Materials Project"}], "energy_above_that_mixture_meV_per_atom": -12}, "structure": {"cell": {"a": 4.951, "b": 8.422, "c": 8.55}, "sites": [["Mn", "2a", 0, 0, 0], ["Fe", "4h", 0, 0.2536, 0.5], ["Fe", "8k", 0.25, 0.25, 0.25], ["Ga", "4g", 0, 0.3086, 0], ["Ga", "4i", 0, 0, 0.3364], ["Ga", "4j", 0.5, 0, 0.1699]], "relaxed_in": "r²SCAN", "before_relaxation": {"source": "a calculated one from the Alexandria database", "space_group": "Immm", "cell": {"a": 4.96, "b": 8.389, "c": 8.583}, "sites": [["Mn", "2a", 0, 0, 0], ["Fe", "4h", 0, 0.2525, 0.5], ["Fe", "8k", 0.25, 0.25, 0.25], ["Ga", "4g", 0, 0.3106, 0], ["Ga", "4i", 0, 0, 0.3346], ["Ga", "4j", 0.5, 0, 0.168]]}}, "notes_on_the_results": {"notes": ["The relaxed crystal is itself among the listed phases, one from Alexandria."]}, "run_times": {"relaxation_and_ground_state": ["The learned potential PET-OMat, first guess at the structure, which DFT may not use (13 atoms): 8 s on 4 vCPUs (Intel Xeon).", "r²SCAN single point (13 atoms, 48 k-points, spin-polarised): 19 s on 4 vCPUs (Intel Xeon).", "r²SCAN single point, 16 runs (spin-polarised): from 10 s (13 atoms, 256 k-points, light settings) to 47 s (26 atoms, 224 k-points) on 16 vCPUs (AMD EPYC), summing to 5.5 min.", "r²SCAN relaxation, 4 runs (spin-polarised): from 20 s (13 atoms, 256 k-points, 6 steps) to 65 s (26 atoms, 108 k-points, 7 steps) on 16 vCPUs (AMD EPYC), summing to 3.0 min.", "r²SCAN single point with band energies (13 atoms, 500 k-points, bands at 228 k-points, spin-polarised): 35 s on 16 vCPUs (AMD EPYC).", "Together these used 2.4 vCPU-hours."]}}